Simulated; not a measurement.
{"step": "Ge–H + H on an anion → bare Ge + H₂, in a cell of charge +1", "site": "a dangling bond on Ge, backed by two Si and one Ge", "place": "1.4 Å into the Si₀.₅Ge₀.₅ from interface 1, relaxed Si₀.₅Ge₀.₅(001) under SiO₂", "stack": "SiO₂ on relaxed Si₀.₅Ge₀.₅(001)", "series": ["H that takes the H off one passivated site (at H107, a dangling bond on Ge, backed by two Si and one Ge) in a stack of SiO₂ on relaxed Si₀.₅Ge₀.₅(001), by that H", "the step X–H + H on an anion → bare X + H₂, in a cell of charge +1 (X is the site's own atom), at the dangling bonds in a stack of SiO₂ on relaxed Si₀.₅Ge₀.₅(001)", "X–H + H on an anion → bare X + H₂, in a cell of charge +1 (X is the site's own atom), at the dangling bond that H107 leaves in a stack of SiO₂ on relaxed Si₀.₇₅Ge₀.₂₅(001), and in stacks of the same bonding, by the channel's share of Ge"], "model": "The clean cell has 212 atoms and is 11.1 × 11.1 Å in the plane. It repeats 18 Å of Si₀.₅Ge₀.₅ and 12 Å of amorphous SiO₂, with no vacuum. In the plane the Si₀.₅Ge₀.₅ has r²SCAN's lattice constant (a = 5.550 Å). The alloy is ordered, but its atoms that bond to the film's anions are all Si, and those that bear H are Ge. Its band edges are those of a 16-atom cell, which in r²SCAN lay within 0.06 eV (about 10% of the gap) of the mean of six random 64-atom ones. The film is one small, fully bonded network of about 2.2 g/cm³, which stands in for the glass. The channel's atoms with one, two and three bonds to O number 5, 2 and 1 at interface 1, and 4, 3 and 2 at interface 2. The cell is one of 48 networks that were annealed by switching bonds under a model of springs, with four H atoms on chosen sorts of site. The learned potential PET-MAD relaxed the lowest, and r²SCAN chose among eight for a low energy, a clean gap, a small field in the channel and a usual density. The cell was aged until 47 anneals and pushes with PET-MAD proposed nothing that r²SCAN put 0.01 eV lower. r²SCAN then relaxed its atoms and its period. A real interface has many local structures, and this is only one.", "method": "Plane-wave PAW DFT in our DFT code, with waves that fade out about a cutoff of 510 eV and end at 561, the one k-point (¼, ¼, ¼) and 0.01 eV of Gaussian smearing. A model of springs sketched routes for this step, with its possible partners and the sides from which they meet. A learned potential followed those, and proposed 4 routes. The meta-GGA r²SCAN took a single point at each one's top, and relaxed the ends of each, with all atoms free in a fixed lattice. It ran a climbing-image nudged elastic band of five inner images on 1 of them. The screened hybrid HSE06 then relaxed that route's ends and band again. The values in the double range-separated hybrid HISS are single points on HSE06's structures. A charge's periodic images are removed by this study's own solution of Komsa and Pasquarello's model for layered dielectrics. A band edge is the bulk's in the same functional, lined up by the potential in its layer. Every functional's start, top and end were solved with a search for lower electronic states. This is one step at one site of one model, and another mechanism can be lower. The energies have no vibrations, tunnelling or temperature.", "known_errors": "Against 10 measured activation energies of H₂'s reaction with dangling bonds and of the H's loss, with zero-point terms, HSE06 was 0.35 eV off on average (16% of their size). That missed our marks, but beat predicting no change between like cases. The others' mean misses were: HISS 0.36 eV (17%), r²SCAN 0.39 eV (18%). At the Si and Ge of a channel, its barriers counted from H₂ in the gas were on average 0.33 eV too low (21%), and its energies to free an H atom 0.48 eV too high (18%). Some of the measured barriers count from H₂ dissolved in the oxide, which could move that first error by 0.1 eV (6%) either way. Those are all in Si, SiGe, SiC or SiO₂, and no other material's, passivant's or step's energy was checked. This stack's HSE06 barrier for electrons from Si₀.₅Ge₀.₅ into amorphous SiO₂, as a mean over its interfaces, is 0.82 eV (27%) under one laboratory's measurement. In 162 cases drawn at random, a wider search from another seed found a top over 0.1 eV lower in r²SCAN for 11, by up to 1.05 eV (65% of its barrier). In 124 cases, VASP's r²SCAN barrier on the same structures differed by 0.01 eV on average (0.9%). A site alone was relaxed once from the clean stack's structure, with no search for lower forms. ", "notes": ["In r²SCAN another route's start, with the reactants placed otherwise, lies 0.08 eV under this one's, so the barrier from there is that much higher."], "conventions": "The reaction energy is the end's less the start's. Each is this route's own local minimum, with the reactants or the products side by side, and their lowest form can lie well under it. Atoms keep their numbers in the clean stack, but for added ones and the site's own H, which follow those, and z runs across the layers. Each near atom is given in one periodic image, so a bond may cross the cell's edge. An IAO charge is an atom's charge in our DFT code's intrinsic atomic orbitals. This thin cell's gap is wider than the bulk's, so it can hold a carrier on atoms that it would leave in a thick layer.", "bonds_in_HSE06": {"broken": ["Ge100–H213", "O156–H214"], "formed": ["H213–H214"]}, "barrier_eV": {"HSE06": 0.14, "HISS": 0.24, "r²SCAN": 0.06}, "reverse_barrier_eV": {"HSE06": 0.39, "HISS": 0.42, "r²SCAN": 0.41}, "reaction_energy_eV": {"HSE06": -0.25, "HISS": -0.19, "r²SCAN": -0.35}, "eV over the neutral dangling bond alone, H₂ in the gas and a hole at the valence edge of Si₀.₅Ge₀.₅": {"start": {"HSE06": 0.39, "HISS": 0.17, "r²SCAN": 0.68}, "top": {"HSE06": 0.53, "HISS": 0.41, "r²SCAN": 0.74}, "end": {"HSE06": 0.14, "HISS": -0.02, "r²SCAN": 0.33}}, "agreement_of_the_functionals": {"spread_of_the_barrier": "0.18 eV, or 129% of HSE06's barrier", "all_give_the_reaction_energy_one_sign": true}, "paths": {"HSE06": {"distance_along_it_angstrom": [0.0, 0.35, 0.64, 1.44, 1.64, 2.18, 2.22], "uncorrected_energy_eV": [0.0, 0.02, 0.16, -0.14, -0.16, -0.17, -0.17], "lengths_angstrom": {"Ge100–H213": [1.58, 1.58, 1.71, 2.04, 2.11, 2.38, 2.36], "O156–H214": [1.02, 1.03, 1.29, 1.96, 2.05, 2.11, 2.11], "H213–H214": [1.32, 1.25, 0.94, 0.77, 0.76, 0.75, 0.75]}}, "r²SCAN": {"distance_along_it_angstrom": [0.0, 0.4, 0.89, 1.29, 1.89, 2.32, 2.67], "uncorrected_energy_eV": [0.0, 0.08, -0.09, -0.19, -0.23, -0.24, -0.25], "lengths_angstrom": {"Ge100–H213": [1.58, 1.69, 1.9, 2.06, 2.42, 2.64, 2.91], "O156–H214": [1.04, 1.27, 1.71, 1.96, 2.08, 2.18, 2.23], "H213–H214": [1.26, 0.95, 0.78, 0.76, 0.75, 0.75, 0.75]}}}, "hydrogen's_vibrations_in_r²SCAN": {"moving_atoms_with_all_others_held": ["H213", "H214"], "harmonic_modes_per_cm": {"start": [551, 679, 795, 1248, 1760, 2436], "top": ["224i", 484, 939, 1028, 1292, 1974], "end": [190, 242, 316, 494, 508, 4348]}, "zero_point_energy_to_add_eV": {"barrier": {"H": -0.109, "D": -0.077}, "reverse_barrier": {"H": -0.024, "D": -0.017}, "reaction_energy": {"H": -0.085, "D": -0.06}}}, "rates": {"about": "Estimates as (kT/h) exp(−barrier/kT), with any zero-point term above, and with no entropy or tunnelling. They are for atoms that already lie as at that end, so the supply of a reactant isn't in them. A barrier under 0.15 eV has none, nor has a path with no top between its ends, or an end that is held or that lies over a dip. The isotope ratio is from the harmonic partition functions of the modes above. An error of 0.1 eV is a factor of 18 at 125 °C, and of 6 at 400 °C.", "reverse at 125 °C": {"log10_per_second": {"HSE06": 8.3, "HISS": 7.9, "r²SCAN": 8.0}, "spread_in_decades": 0.4, "rate_over_that_with_D_for_every_moving_H": 2.4}, "reverse at 400 °C": {"log10_per_second": {"HSE06": 10.4, "HISS": 10.2, "r²SCAN": 10.3}, "spread_in_decades": 0.2, "rate_over_that_with_D_for_every_moving_H": 2.2}}, "electrons_in_HSE06": {"gap of Si₀.₅Ge₀.₅, eV": 0.93, "start": {"iao_charges": {"H213": -0.15, "H214": 0.39, "Ge100": 0.07, "O156": -0.75}}, "top": {"iao_charges": {"H213": -0.13, "H214": 0.28, "Ge100": 0.14, "O156": -0.82}}, "end": {"iao_charges": {"H213": 0.02, "H214": 0.04, "Ge100": 0.19, "O156": -0.92}, "localised orbitals over the valence edge of Si₀.₅Ge₀.₅": [{"eV": 0.56, "spin": "both", "filling": 0.0, "largest_shares": {"Ge100": 0.31}}]}}, "ends_in_HSE06": {"start": [{"atom": "H213", "bonds_angstrom": {"Ge100": 1.576}}, {"atom": "H214", "bonds_angstrom": {"O156": 1.015}}, {"atom": "Ge100", "bonds_angstrom": {"H213": 1.576, "Si92": 2.364, "Si97": 2.431, "Ge93": 2.444}, "bond_angles_degrees": [98.3, 102.8, 105.5, 110.1, 116.7, 120.4]}, {"atom": "O156", "bonds_angstrom": {"H214": 1.015, "Si124": 1.745, "Si123": 1.748}, "bond_angles_degrees": [111.3, 117.5, 121.3]}], "end": [{"atom": "H213", "bonds_angstrom": {"H214": 0.755}}, {"atom": "H214", "bonds_angstrom": {"H213": 0.755}}, {"atom": "Ge100", "bonds_angstrom": {"Si92": 2.362, "Ge93": 2.426, "Si97": 2.442}, "bond_angles_degrees": [106.8, 115.8, 127.8]}, {"atom": "O156", "bonds_angstrom": {"Si123": 1.629, "Si124": 1.635}, "bond_angles_degrees": [122.2]}]}, "near_atoms_in_HSE06_angstrom": {"start": {"H214": [0.19, 0.03, 0.32], "H213": [-0.51, 0.12, -0.79], "O156": [0.77, -0.21, 1.12], "Si123": [2.35, -0.75, 0.62], "Ge100": [-0.58, 0.52, -2.31], "Si124": [-0.03, -0.88, 2.52], "O201": [2.08, -1.33, -0.84], "O183": [0.02, 2.85, -0.33], "O203": [-1.3, -0.01, 2.88], "O185": [-0.37, -2.36, 2.05], "Si117": [-1.41, 2.89, 0.42], "O195": [-2.48, 2.09, -0.48], "O165": [-1.11, 2.34, 1.9], "O151": [3.3, 0.52, 0.76], "O186": [2.7, -1.84, 1.74], "O162": [1.17, -0.9, 3.59], "Si97": [-2.32, 2.21, -2.15], "Ge93": [1.43, 1.48, -3.3], "O182": [-3.27, -2.12, -0.36], "Si92": [-1.7, -1.28, -3.38], "Si99": [-3.49, -2.02, -2.01], "Si139": [2.54, -1.78, 3.36], "Ge82": [-0.05, 2.91, -4.69], "Si83": [-2.91, 0.1, -4.84]}, "top, those over 0.1 Å from the start": {"H214": [0.0, 0.0, 0.0]}, "end, those over 0.1 Å from the start": {"H214": [-0.63, -0.16, -0.32], "H213": [-1.33, -0.31, -0.56], "O156": [0.8, -0.16, 1.22], "Si123": [2.25, -0.69, 0.7], "Ge100": [-0.64, 0.63, -2.61], "O162": [1.13, -1.04, 3.65]}}, "run_times": ["r²SCAN relaxation in our DFT code (212 atoms): 49 s on 16 vCPUs (AMD EPYC).", "r²SCAN single point with a search for lower states in our DFT code, 2 runs (211 to 212 atoms): 142 to 145 s each on 16 vCPUs (AMD EPYC).", "sketches of the reaction's routes from a model of springs: 5 s on 2 vCPUs (AMD EPYC).", "searches for saddles and their ends with a learned potential, and not DFT (213 atoms): 46 s on one shared H100.", "r²SCAN single point in our DFT code, 4 runs (213 atoms): 41 to 73 s each on 16 vCPUs (AMD EPYC, Intel Xeon, Intel Xeon 6975P-C).", "r²SCAN relaxation of a reaction's end in our DFT code, 5 runs (211 to 213 atoms): 54 to 120 s each on 16 vCPUs (AMD EPYC).", "r²SCAN relaxation of a reaction's end in our DFT code, 4 runs (213 atoms): 12 to 14 s each on one H100.", "r²SCAN elastic band in our DFT code (213 atoms): 36 s on one H100.", "r²SCAN single point with a search for lower states in our DFT code, 3 runs (213 atoms): 11 to 12 s each on one H100.", "HSE06 relaxation in our DFT code (212 atoms): 384 s on 16 vCPUs (AMD EPYC).", "HSE06 single point with a search for lower states in our DFT code, 4 runs (212 to 213 atoms): 33 to 36 s each on one H100.", "HSE06 relaxation of a reaction's end in our DFT code, 2 runs (213 atoms): 15 to 30 s each on one H100.", "HSE06 elastic band in our DFT code (213 atoms): 98 s on one H100.", "HSE06 relaxation of a reaction's end in our DFT code (211 atoms): 22 s on one H200.", "HSE06 single point with a search for lower states in our DFT code (211 atoms): 31 s on one H200.", "HISS single point with a search for lower states in our DFT code, 3 runs (213 atoms): 47 to 49 s each on one H100.", "HISS single point with a search for lower states in our DFT code, 2 runs (211 to 212 atoms): 48 to 56 s each on one H200.", "r²SCAN displacements of hydrogen in our DFT code, 3 runs (213 atoms): 458 to 540 s each on 16 vCPUs (AMD EPYC 9755)."]}